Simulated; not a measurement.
{"formula": "Ca5NbN5", "space_group": "Cm", "property": "dielectric response", "method": {"name": "r²SCAN perturbation theory, at 0 K", "program": "dft", "known_error": "In our tests against measurements, in r²SCAN, electronic permittivities over 5, in transition metals' compounds, were typically 16% too high (12 crystals), and static ones under 20 in those compounds were 13% off (10, mostly measured at room temperature)."}, "notes": ["In our tests on crystals that have gaps under 1.5 eV and no Pb or Bi, the electronic permittivity was up to 40% off.", "The indices and the reflectance, at normal incidence, hold well below the gap and above the vibrations, and the polarisability is by Clausius and Mossotti's relation. A single permittivity is a mean over directions, and the single index and the reflectance follow from the mean electronic permittivity. The principal indices are listed lowest first, and the birefringence is their spread.", "Tensors have x along a and y in the plane of a and b, and a Born tensor is that of the atom at its site's listed position, with a row for each direction of the field. An element's sites are numbered in the structure's order.", "The listed frequencies are harmonic, at Γ and transverse, with each degenerate set given once. Stability away from Γ wasn't calculated.", "The static permittivity is for a cell that keeps its shape, so it leaves out any part from a piezoelectric strain."], "caution": "Some of these results are doubtful; see the notes after them.", "structure": {"cell": {"a": 11.963, "b": 6.936, "c": 8.788, "beta": 100.24}, "sites": [["Ca", "2a", 0, 0, 0], ["Ca", "2a", 0.0966, 0, 0.6746], ["Ca", "2a", 0.3665, 0, 0.3343], ["Ca", "2a", 0.5064, 0, 0.0434], ["Ca", "4b", 0.1226, 0.2413, 0.3493], ["Ca", "4b", 0.2376, 0.2552, 0.0173], ["Ca", "4b", 0.3622, 0.261, 0.6572], ["Nb", "2a", 0.6081, 0, 0.7299], ["Nb", "2a", 0.871, 0, 0.2797], ["N", "2a", 0.1835, 0, 0.1551], ["N", "2a", 0.2468, 0, 0.541], ["N", "2a", 0.5573, 0, 0.5103], ["N", "2a", 0.7035, 0, 0.2029], ["N", "2a", 0.7745, 0, 0.8067], ["N", "2a", 0.9256, 0, 0.4987], ["N", "4b", 0.0487, 0.2764, 0.833], ["N", "4b", 0.4276, 0.2741, 0.1816]], "relaxed_in": "r²SCAN", "starting_structure": "a calculated one from the Materials Project"}, "values": {"static_permittivity": 15.9, "electronic_permittivity": 5.81, "ionic_permittivity": 10.1, "refractive_index": 2.41, "principal_refractive_indices": [2.359, 2.371, 2.502], "birefringence": 0.143, "reflectance_below_the_gap": 0.171, "electronic_polarisability_Å3_per_formula_unit": 26.4, "static_permittivity_tensor": [[16.1, 0, -0.1], [0, 16.5, 0], [-0.1, 0, 15.0]], "electronic_permittivity_tensor": [[5.57, 0, -0.08], [0, 5.62, 0], [-0.08, 0, 6.25]], "born_charges_e": [{"site": "Ca1", "mean": 2.37, "tensor": [[2.63, 0, 0], [0, 2.11, 0], [-0.17, 0, 2.35]]}, {"site": "Ca2", "mean": 2.19, "tensor": [[1.98, 0, -0.04], [0, 2.57, 0], [0.48, 0, 2.02]]}, {"site": "Ca3", "mean": 2.36, "tensor": [[2.26, 0, 0.31], [0, 2.43, 0], [0.46, 0, 2.38]]}, {"site": "Ca4", "mean": 2.74, "tensor": [[2.75, 0, -0.29], [0, 2.68, 0], [-0.35, 0, 2.8]]}, {"site": "Ca5", "mean": 2.38, "tensor": [[2.42, 0.07, -0.28], [0.07, 2.33, 0.26], [-0.24, 0.46, 2.39]]}, {"site": "Ca6", "mean": 2.06, "tensor": [[1.66, 0.1, 0.44], [0.23, 2.14, -0.27], [0.3, 0.15, 2.37]]}, {"site": "Ca7", "mean": 2.11, "tensor": [[2.45, -0.28, -0.08], [-0.25, 2.18, 0.08], [-0.2, -0.32, 1.71]]}, {"site": "Nb1", "mean": 2.75, "tensor": [[2.54, 0, 0.11], [0, 2.54, 0], [-0.03, 0, 3.18]]}, {"site": "Nb2", "mean": 3.13, "tensor": [[2.93, 0, 0.26], [0, 3.03, 0], [0.26, 0, 3.41]]}, {"site": "N1", "mean": -3.26, "tensor": [[-2.99, 0, -0.16], [0, -3.37, 0], [-0.01, 0, -3.41]]}, {"site": "N2", "mean": -2.87, "tensor": [[-2.99, 0, 0.24], [0, -2.94, 0], [0.06, 0, -2.69]]}, {"site": "N3", "mean": -2.84, "tensor": [[-2.07, 0, -0.28], [0, -2.15, 0], [-0.3, 0, -4.32]]}, {"site": "N4", "mean": -2.84, "tensor": [[-3.79, 0, -0.84], [0, -2.38, 0], [-0.49, 0, -2.34]]}, {"site": "N5", "mean": -2.75, "tensor": [[-3.89, 0, -0.6], [0, -2.11, 0], [-0.29, 0, -2.24]]}, {"site": "N6", "mean": -2.87, "tensor": [[-2.22, 0, -0.35], [0, -2.1, 0], [-0.42, 0, -4.3]]}, {"site": "N7", "mean": -2.76, "tensor": [[-2.33, -0.77, 0.38], [-0.81, -3.29, 0.79], [0.24, 0.58, -2.65]]}, {"site": "N8", "mean": -2.84, "tensor": [[-2.79, 0.54, 0.36], [0.63, -3.5, -0.8], [0.31, -0.45, -2.24]]}], "infrared_active_frequencies_cm-1": [75, 99, 120, 129, 136, 142, 150, 153, 162, 168, 171, 174, 175, 179, 185, 188, 189, 196, 205, 211, 212, 218, 231, 236, 243, 250, 259, 267, 276, 282, 284, 297, 298, 301, 313, 318, 323, 329, 335, 336, 340, 346, 365, 371, 376, 389, 393, 402, 403, 421, 437, 443, 465, 477, 494, 573, 575, 580, 600, 671, 693, 778, 807], "permittivity_that_each_adds": [0.31, 0.23, 0.01, 0.26, 0.05, 0.12, 0.08, 0.31, 0.09, 0.07, 0.0, 0.14, 0.07, 0.14, 0.57, 0.59, 0.31, 0.09, 0.04, 0.27, 0.4, 0.28, 0.07, 0.25, 0.1, 0.06, 0.18, 0.01, 0.13, 0.28, 0.02, 0.05, 0.0, 0.16, 0.58, 0.01, 0.07, 0.08, 0.03, 0.31, 0.32, 0.71, 0.04, 0.15, 0.07, 0.01, 0.03, 0.0, 0.22, 0.0, 0.2, 0.09, 0.11, 0.03, 0.02, 0.13, 0.48, 0.33, 0.01, 0.08, 0.15, 0.01, 0.04], "other_optical_frequencies_cm-1": [], "highest_polar_longitudinal_frequency_cm-1": 821}, "ground_state": {"method": "r²SCAN", "program": "dft", "energy_above_hull_meV_per_atom": 18, "magnetic_order": "none"}, "notes_on_the_results": {"notes": ["The k-mesh may be coarse for the vibrations. It wasn't refined further, since a small error in their forces would change the static permittivity by under 4%.", "The least direct gap is only 1.04 eV in r²SCAN, whose gaps are usually too narrow, so the electronic permittivity and the figures that grow with it may be too large. In our tests r²SCAN's ε∞ was 7% above measurement in GaAs, but 29% in Cu₂O, whose band edge has d states.", "Of the 10.1 that the ions add to the mean permittivity, 0.71 comes from the vibration at 346 cm⁻¹ (kinetic energy 82% N and 16% Ca). The lowest vibration that adds 0.1 or more is at 75 cm⁻¹ (74% Ca and 21% N), and adds 0.31. The polar vibrations' mean frequency, weighted by what each adds and taken over inverse squares, is 200 cm⁻¹.", "The lowest optical vibration's kinetic energy is 74% Ca and 21% N, and the highest one's 97% N.", "The remaining notes are on the crystal's structure and ground state.", "The crystal lies 18 meV per atom above another structure of this formula, one built by analogy with a form of Sr₅NbN₅, in space group Pbcm.", "At its size, the gap in r²SCAN is typically 20 to 40% too narrow, by our tests, and can be under half the real one."]}, "run_times": {"this_property": ["r²SCAN DFPT Γ-point phonons, permittivity and Born charges with their ground state (22 atoms, 72 k-points, further k-points of its own for the field's response): 4.1 min on 16 vCPUs (Intel Xeon)."]}}